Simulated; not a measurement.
{"formula": "Al2VBr8", "space_group": "C2/m", "property": "refractive index and optical absorption", "method": {"name": "r²SCAN+U+rVV10 by independent particles, moved to HSE06's gap, without excitons, local fields, phonons or spin–orbit coupling", "program": "dft", "known_error": "We have no test on magnets, and in our tests on 54 other crystals with direct gaps over 1.2 eV, it missed the refractive index measured below the gap by 3% on average."}, "notes": ["In a magnet one shift for all transitions is crude, and those within an ion's own shell, which colour many such crystals, are missing. Local fields would lower the index and the absorption most for light polarised perpendicular to its chains.", "The onsets share the error of HSE06's gap. In our tests on 44 magnetic insulators of 3d metals, HSE06 missed the measured gap, mostly an edge of absorption, by 0.7 eV on average, and was usually too wide.", "The remaining notes are on the crystal's structure and ground state.", "In our tests on five chlorides and bromides, the gap in r²SCAN with a U was up to 1.5 eV too narrow.", "r²SCAN+U+rVV10 can choose the wrong magnetic order, or give one to a crystal that really has none."], "caution": "The crystal's structure or ground state is in some doubt; see the notes after the results.", "values": {"refractive_index_at_long_wavelengths": 1.81, "electronic_permittivity": 3.29, "refractive_index_at_589_nm": 1.85, "refractive_index_at_589_nm_by_polarisation": {"along b": 1.81, "at 39° from a": 1.86, "at 36° from c": 1.87}, "birefringence_at_long_wavelengths": 0.058, "birefringence_at_589_nm": 0.063, "abbe_number": 36, "onset_of_direct_absorption_at_1_per_μm_eV": 5.17, "onset_above_band_gap_eV": 1.05, "onset_of_direct_absorption_at_10_per_μm_eV": 5.5, "direct_absorption_at_589_nm_per_μm": 0, "efficiency_of_an_ideal_solar_cell_0.5_μm_thick_by_direct_absorption_percent": 0.0}, "structure": {"cell": {"a": 13.254, "b": 8.034, "c": 6.258, "beta": 93.37}, "sites": [["Al", "4i", 0.1754, 0, 0.6249], ["V", "2a", 0, 0, 0], ["Br", "4i", 0.1708, 0, 0.252], ["Br", "4i", 0.3406, 0, 0.7366], ["Br", "8j", 0.0857, 0.2244, 0.7585]], "relaxed_in": "r²SCAN+U+rVV10 (U = 1 eV on V)", "starting_structure": "a calculated one from the Open Quantum Materials Database"}, "ground_state": {"method": "r²SCAN+U+rVV10", "program": "dft", "energy_above_hull_meV_per_atom": 7, "magnetic_order": "antiferromagnetic"}, "notes_on_the_results": {"notes": ["Every transition is moved up by 0.95 eV, which makes the least direct gap 4.15 eV, as in HSE06. The band gap in HSE06 is 4.13 eV, and without phonons nothing is absorbed between the two.", "The transition across r²SCAN+U+rVV10's least direct gap is forbidden or nearly so: its Kane energy 2|p|²/m is under 0.01 eV. The first transition at that point whose mean Kane energy is 1 eV or more lies 1.57 eV higher.", "Direct absorption that is under 1 per μm, but can still matter in a thick piece, begins at the least direct gap of 4.15 eV.", "Some polarisation reaches 1 per μm at 4.95 eV, and at 5.38 eV all of them do, a spread of 0.43 eV. The first polarisation lies at 25° from c and the last along b, 90° apart.", "Up to 11 eV, the mean ε₂, smoothed by 0.1 eV, has a peak of 5.8 at 9.9 eV.", "The remaining notes are on the crystal's structure and ground state.", "The crystal's relaxation moved far from the starting structure.", "The crystal lies 7 meV per atom above another structure of this formula, one built by analogy with a form of Al₂VCl₈, in space group C2/c."]}, "run_times": {"this_property": ["HSE06 single point with band energies (22 atoms, 12 k-points, bands at 4 k-points, spin-polarised): 49 s on 32 vCPUs (Intel Xeon).", "r²SCAN+U+rVV10 single point with independent-particle optics (22 atoms, 72 k-points, 201 bands, k·p interpolation between the k-points, spin-polarised): 3.0 min on 16 vCPUs (Intel Xeon).", "r²SCAN+U+rVV10 single point with independent-particle optics (22 atoms, 72 k-points, 1 k-point for the optics, 59 empty bands, spin-polarised): 2.1 min on 16 vCPUs (Intel Xeon).", "Together these used 1.8 vCPU-hours."]}}